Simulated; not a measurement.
{"material": "amorphous SiO₂/largely crystalline HfO₂ with an oxide layer of 75% Ra and 25% Y", "family": "dipole layers between amorphous silica and largely crystalline hafnia", "design": {"dopant": "Ra", "codopant": "Y", "share": 25}, "added_cations_1e14_per_cm2": {"Ra": 5.44, "Y": 1.81}, "method": "Learned potentials made this structure. NEP89 quenched the two films, and PET-MAD relaxed them, and then, with every mass set to 25 u, melted the middle of the stack at 5000 K, held it at 3200 K for 4.5 ps, cooled it to 1400 K in 9 ps and then to 100 K, and relaxed it. r²SCAN at 500 eV (PAW, Γ point, dipole correction) then relaxed it for up to 12 steps, towards 0.12 eV/Å. Atoms tagged 0 stayed where the potentials put them, and those tagged 2 moved as one body. The undoped stacks' and crystalline oxides' values were calculated beforehand in the DFT code, with the same PAW files. A threshold shift is the vacuum step of a blank, which is the same stack with a layer of HfO₂, less this stack's.", "check_against_measurements": "This method missed its check: for six elements, differences between mean shifts were 0.32 V off, where 0.25 was allowed and predicting no change gives 0.44. That supports a large change's direction, and not its size. The other quantities are unchecked. No measured shift was compared for Ra. Measured with Y alone, in other stacks: −0.14 V for 0.1 nm of its oxide, and −0.22 V for 0.7 nm (Zheng et al., IEEE Transactions on Electron Devices, 2022).", "limits": "There is no silicon channel, gate metal or fixed charge, and the layer was put at the interface by hand. The potentials have no explicit long-range electrostatics. PET-MAD's energies favour large dipoles more than r²SCAN's do, so it probably exaggerates differences between layers. The slab's free faces can set its gap. The melt's height is fixed by an assumed volume for each oxide, which the added thickness mostly repeats.", "note": "This is one small glass. Its step scatters from glass to glass by 0.6 to 1.2 V, depending on the layer, so only the mean of many is a prediction. A state's shares are as the DFT code divides it among the atoms, and another division would give other shares.", "zero_of_the_shifts": "The blank only adds HfO₂ to HfO₂, which should shift nothing, yet its vacuum step lies 0.26 ± 0.05 V from that of the stack with no layer, for an unknown cause. So the zero of these shifts is unsure by about that much, and those from the blank were mostly more negative than the measured ones.", "threshold_shift_of_all_cells_V": {"mean": -0.952, "standard_error": 0.089, "cells": 128, "mean_from_the_stack_with_no_layer": -0.687}, "r2SCAN": {"vacuum_step_hafnia_less_silica_eV": -0.744, "slab_gap_eV": 4.329, "highest_filled_state_shares": {"O": 0.94, "Si": 0.0, "Hf": 0.02, "Ra": 0.03, "Y": 0.01}, "lowest_empty_state_shares": {"O": 0.49, "Si": 0.02, "Hf": 0.43, "Ra": 0.06, "Y": 0.01}, "threshold_shift_V": -0.401, "largest_force_left_eV_per_angstrom": 0.113, "dopants": {"Ra": {"effective_coordination_number": 6.22, "oxygen_bond_angstrom": 2.789, "share_of_its_oxygens_on_Si": 0.26, "share_of_its_oxygens_on_Hf": 0.77}, "Y": {"effective_coordination_number": 4.9, "oxygen_bond_angstrom": 2.211, "share_of_its_oxygens_on_Si": 0.3, "share_of_its_oxygens_on_Hf": 0.7}}, "Si_O_Si_bridges": 45, "oxygens_on_one_Si": 6, "O_O_bonds": 0}, "structure_from_the_learned_potentials": {"cell_angstrom": [10.5, 10.5, 30.0], "elements": "O O O O O O O O O Si O O Si Si O Si Si Si O O O O O O O Si O O O O O Si O O O O O O O O O O Si Si Si O Si O O O Si O O O Si Si O O Si Si Si O Si O Si Si O O Si O Si Si O Hf O O Hf Hf Hf O O Hf Hf O O O O Hf O O O O Hf Hf Hf Hf Hf O O O O Hf Hf O O O Hf O Hf O O O Hf Hf O O Hf O O Hf O Hf O O O Hf Hf O O O O O O Hf O O O O O O O O O O Ra Ra Ra O O O O Ra Y Y Ra O O Ra O O O", "tags": "01101110110101000101001000100111001000011100110111111101000100000100111121112212122111121122111111222112222212221121222222121221111122122212111111111111111111111", "positions_angstrom": [[2.528, 2.356, 7.949], [2.938, 8.245, 10.995], [9.266, 0.212, 10.762], [9.384, 2.866, 5.676], [0.667, 1.64, 12.978], [0.532, 4.084, 12.02], [4.876, 2.33, 10.759], [5.701, 1.542, 8.334], [5.153, 2.085, 13.504], [1.695, 7.646, 10.128], [9.777, 0.232, 5.946], [1.227, 6.263, 10.811], [1.121, 2.605, 8.723], [1.367, 0.112, 13.143], [4.651, 5.591, 5.406], [5.046, 5.304, 8.561], [5.757, 1.38, 6.722], [9.566, 9.323, 9.966], [10.267, 6.33, 7.762], [0.138, 9.707, 13.697], [6.161, 8.542, 8.064], [0.676, 4.146, 8.566], [5.624, 8.348, 10.833], [8.3, 8.687, 6.394], [2.06, 7.514, 8.547], [2.782, 2.344, 6.33], [1.905, 10.437, 11.583], [6.246, 7.569, 5.621], [6.214, 5.723, 7.529], [6.843, 10.293, 9.897], [0.532, 8.743, 10.222], [10.435, 5.426, 11.323], [2.756, 3.814, 5.643], [6.211, 10.37, 6.247], [7.427, 2.188, 10.336], [10.495, 1.789, 7.882], [9.468, 9.701, 8.4], [2.093, 6.323, 6.237], [4.251, 1.66, 6.108], [4.144, 9.934, 9.517], [1.205, 2.232, 10.294], [8.602, 8.173, 10.635], [6.706, 8.83, 6.567], [8.045, 3.649, 6.263], [3.298, 9.84, 10.94], [2.878, 2.672, 12.305], [3.29, 5.213, 6.225], [4.562, 6.49, 12.525], [7.349, 0.455, 12.487], [4.752, 6.208, 9.856], [4.297, 1.88, 12.164], [5.821, 4.019, 9.18], [4.268, 0.214, 11.953], [9.518, 6.287, 12.362], [1.117, 7.121, 7.276], [7.706, 0.691, 10.943], [1.428, 1.684, 5.682], [7.371, 4.934, 5.434], [9.78, 4.975, 8.528], [1.307, 2.663, 11.856], [6.162, 5.963, 5.924], [6.855, 2.518, 6.286], [9.676, 9.382, 6.83], [8.59, 4.231, 7.703], [10.389, 1.69, 6.25], [5.684, 9.272, 9.475], [3.717, 4.89, 7.755], [0.492, 8.458, 6.584], [5.452, 6.776, 11.206], [9.404, 5.176, 10.086], [5.992, 2.508, 9.608], [8.247, 7.281, 11.959], [3.57, 9.068, 24.594], [6.082, 2.648, 15.197], [8.536, 5.144, 18.744], [3.635, 0.275, 20.825], [1.822, 2.667, 24.163], [1.822, 7.916, 24.161], [1.883, 9.948, 19.678], [7.073, 6.627, 24.53], [5.769, 0.378, 18.614], [3.571, 5.252, 23.063], [5.322, 7.915, 24.162], [3.139, 5.792, 15.572], [7.25, 2.518, 20.294], [4.437, 3.142, 16.238], [8.242, 9.518, 16.408], [0.075, 0.002, 23.062], [0.03, 5.294, 20.871], [0.643, 9.742, 18.09], [0.069, 3.817, 24.587], [5.32, 9.382, 22.774], [1.679, 6.522, 20.394], [6.703, 4.069, 19.049], [5.602, 1.18, 20.465], [9.383, 8.767, 18.257], [4.738, 5.843, 14.407], [7.786, 1.421, 15.272], [0.072, 6.628, 24.53], [3.573, 1.377, 24.536], [1.822, 4.131, 22.772], [7.296, 0.673, 17.186], [4.251, 1.613, 17.654], [8.824, 9.386, 22.77], [1.824, 1.405, 22.582], [8.825, 6.657, 22.575], [8.822, 2.665, 24.156], [0.072, 9.069, 24.587], [8.953, 1.301, 20.389], [7.069, 3.816, 24.583], [5.318, 1.403, 22.576], [7.073, 1.376, 24.526], [8.785, 6.461, 20.427], [10.362, 4.396, 18.41], [5.322, 6.654, 22.578], [2.663, 8.151, 19.756], [5.32, 2.666, 24.157], [8.821, 4.134, 22.768], [8.827, 1.406, 22.574], [0.071, 5.251, 23.061], [1.824, 6.653, 22.578], [7.072, 10.5, 23.061], [10.136, 2.692, 19.436], [3.572, 3.818, 24.589], [0.219, 0.218, 20.821], [7.071, 5.251, 23.061], [3.572, 0.0, 23.067], [7.07, 5.394, 20.849], [8.666, 0.318, 18.66], [2.945, 0.217, 18.159], [3.284, 5.407, 20.895], [5.416, 0.761, 16.146], [1.824, 9.38, 22.77], [8.823, 7.918, 24.158], [1.609, 5.493, 18.606], [3.571, 6.626, 24.533], [0.072, 1.376, 24.533], [5.319, 4.132, 22.767], [7.871, 7.849, 19.311], [7.072, 9.067, 24.586], [5.398, 5.378, 18.339], [2.455, 2.826, 17.815], [10.409, 7.721, 19.877], [2.509, 10.464, 14.278], [1.688, 8.086, 16.06], [5.316, 7.617, 20.09], [2.261, 2.854, 20.47], [6.252, 4.557, 14.64], [7.18, 0.06, 20.986], [10.234, 3.964, 16.599], [9.98, 7.396, 16.993], [5.145, 9.601, 14.124], [8.58, 10.12, 14.065], [3.484, 4.75, 17.455], [8.071, 6.294, 15.689], [7.953, 8.13, 13.312], [5.586, 7.291, 15.251], [0.791, 1.66, 16.295], [4.817, 2.763, 19.316], [6.947, 2.801, 17.388], [6.979, 6.316, 11.571]]}, "structure_after_r2SCAN": {"cell_angstrom": [10.5, 10.5, 30.0], "elements": "O O O O O O O O O Si O O Si Si O Si Si Si O O O O O O O Si O O O O O Si O O O O O O O O O O Si Si Si O Si O O O Si O O O Si Si O O Si Si Si O Si O Si Si O O Si O Si Si O Hf O O Hf Hf Hf O O Hf Hf O O O O Hf O O O O Hf Hf Hf Hf Hf O O O O Hf Hf O O O Hf O Hf O O O Hf Hf O O Hf O O Hf O Hf O O O Hf Hf O O O O O O Hf O O O O O O O O O O Ra Ra Ra O O O O Ra Y Y Ra O O Ra O O O", "tags": "01101110110101000101001000100111001000011100110111111101000100000100111121112212122111121122111111222112222212221121222222121221111122122212111111111111111111111", "positions_angstrom": [[2.528, 2.356, 7.949], [2.938, 8.258, 10.992], [9.205, 0.174, 10.789], [9.384, 2.866, 5.676], [0.575, 1.552, 12.869], [0.494, 4.078, 12.033], [4.623, 2.301, 10.555], [5.701, 1.542, 8.334], [5.243, 2.295, 13.182], [1.696, 7.651, 10.134], [9.777, 0.232, 5.946], [1.232, 6.25, 10.792], [1.121, 2.605, 8.723], [1.414, 0.076, 12.963], [4.651, 5.591, 5.406], [5.046, 5.304, 8.561], [5.757, 1.38, 6.722], [9.56, 9.315, 9.954], [10.267, 6.33, 7.762], [0.291, 9.519, 13.431], [6.161, 8.542, 8.064], [0.676, 4.146, 8.566], [5.61, 8.356, 10.83], [8.3, 8.687, 6.394], [2.06, 7.514, 8.547], [2.782, 2.344, 6.33], [1.944, 10.51, 11.393], [6.246, 7.569, 5.621], [6.214, 5.723, 7.529], [6.844, 10.279, 9.845], [0.526, 8.742, 10.226], [10.436, 5.42, 11.309], [2.756, 3.814, 5.643], [6.211, 10.37, 6.247], [7.301, 2.183, 10.393], [10.495, 1.789, 7.882], [9.468, 9.701, 8.4], [2.093, 6.323, 6.237], [4.251, 1.66, 6.108], [4.149, 9.899, 9.438], [1.138, 2.244, 10.277], [8.597, 8.108, 10.454], [6.706, 8.83, 6.567], [8.045, 3.649, 6.263], [3.34, 9.848, 10.874], [2.804, 2.634, 12.297], [3.29, 5.213, 6.225], [4.629, 6.458, 12.494], [7.261, 0.441, 12.464], [4.722, 6.241, 9.812], [4.239, 1.88, 12.052], [5.826, 4.039, 9.196], [4.305, 0.202, 11.895], [9.516, 6.318, 12.305], [1.117, 7.121, 7.276], [7.633, 0.677, 10.938], [1.428, 1.684, 5.682], [7.371, 4.934, 5.434], [9.78, 4.975, 8.528], [1.248, 2.646, 11.84], [6.162, 5.963, 5.924], [6.855, 2.518, 6.286], [9.676, 9.382, 6.83], [8.59, 4.231, 7.703], [10.389, 1.69, 6.25], [5.682, 9.258, 9.463], [3.717, 4.89, 7.755], [0.492, 8.458, 6.584], [5.461, 6.764, 11.166], [9.402, 5.154, 10.078], [5.903, 2.514, 9.61], [8.24, 7.28, 11.813], [3.807, 9.3, 24.048], [6.476, 2.788, 14.688], [8.754, 5.385, 18.218], [3.87, 0.472, 20.323], [2.058, 2.9, 23.617], [2.058, 8.149, 23.615], [2.113, 10.165, 19.132], [7.31, 6.86, 23.984], [5.924, 0.582, 18.102], [3.807, 5.485, 22.517], [5.558, 8.148, 23.616], [3.363, 6.027, 15.34], [7.46, 2.752, 19.804], [4.902, 3.685, 15.692], [8.314, 9.632, 16.003], [0.311, 0.235, 22.516], [0.272, 5.512, 20.353], [0.865, 9.929, 17.572], [0.306, 4.05, 24.041], [5.556, 9.615, 22.228], [1.911, 6.768, 19.859], [6.957, 4.329, 18.571], [5.803, 1.415, 19.921], [9.59, 8.948, 17.769], [5.029, 5.615, 14.299], [8.183, 1.584, 14.92], [0.309, 6.861, 23.984], [3.809, 1.61, 23.99], [2.058, 4.364, 22.226], [7.487, 0.864, 16.76], [4.467, 1.946, 17.076], [9.06, 9.619, 22.224], [2.06, 1.638, 22.036], [9.061, 6.89, 22.03], [9.058, 2.898, 23.61], [0.309, 9.302, 24.041], [9.172, 1.544, 19.852], [7.305, 4.049, 24.037], [5.554, 1.636, 22.03], [7.309, 1.609, 23.981], [9.028, 6.682, 19.911], [10.563, 4.646, 17.852], [5.558, 6.887, 22.032], [2.894, 8.368, 19.122], [5.556, 2.899, 23.611], [9.057, 4.367, 22.222], [9.063, 1.639, 22.028], [0.307, 5.484, 22.515], [2.06, 6.886, 22.032], [7.308, 10.732, 22.515], [10.345, 2.915, 18.842], [3.808, 4.052, 24.043], [0.443, 0.476, 20.284], [7.307, 5.484, 22.515], [3.808, 0.234, 22.521], [7.332, 5.61, 20.352], [8.921, 0.542, 18.143], [3.138, 0.6, 17.701], [3.518, 5.643, 20.338], [5.633, 1.015, 15.635], [2.061, 9.613, 22.224], [9.059, 8.151, 23.612], [1.791, 5.715, 18.11], [3.808, 6.859, 23.987], [0.308, 1.61, 23.987], [5.555, 4.365, 22.221], [8.115, 8.101, 18.885], [7.308, 9.3, 24.041], [5.674, 5.647, 17.958], [2.748, 3.101, 17.148], [10.651, 7.968, 19.436], [2.56, 10.55, 14.08], [1.918, 8.203, 15.62], [5.566, 7.903, 19.563], [2.422, 3.076, 19.913], [6.784, 4.571, 13.978], [7.394, 0.299, 20.445], [10.382, 4.195, 16.061], [10.194, 7.546, 16.592], [5.36, 9.394, 13.969], [8.778, 10.166, 13.834], [3.728, 5.036, 17.179], [8.512, 6.199, 15.166], [7.96, 8.219, 13.082], [5.944, 7.059, 15.048], [0.855, 1.744, 15.95], [5.009, 3.002, 18.784], [7.188, 2.979, 16.937], [7.005, 6.3, 11.396]]}, "run_times": ["melt and quench of 2 cells with the learned potential PET-MAD, 64 runs (161 atoms): 4,298 to 8,013 s each on 4 vCPUs (AMD EPYC).", "r²SCAN relaxation, 128 runs (161 atoms): 317 to 2,439 s each on 16 vCPUs (AMD EPYC, Intel Xeon).", "HSE06 single point, 4 runs (161 atoms): 705 to 939 s each on 16 vCPUs (AMD EPYC, Intel Xeon)."]}